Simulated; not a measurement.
{"formula": "ZrFeIrAl", "space_group": "F-43m", "property": "lattice thermal conductivity", "of": {"temperature_K": 300}, "method": {"name": "the phonons' Boltzmann equation with three-phonon, four-phonon and isotope scattering, and wave-like tunnelling between branches, on forces from r²SCAN", "program": "The DFT code, phono3py 4.13 and FourPhonon 1.3, with our own scripts for the force constants", "known_error": "In our test of r²SCAN near 300 K on 44 crystals that are bonded in three dimensions, it lay typically 13% above single crystals' measured values and 50% above polycrystals', and one in ten was off by a factor of 2."}, "notes": ["The conductivity is a mean over directions, for the perfect lattice as it is at 0 K, whether or not that survives to this temperature.", "The force constants were fitted to the forces in 84 randomly displaced supercells, with Born charges found by perturbation theory with r²SCAN.", "The strongest bonds set the cubic forces' share, which says little of a loosely held atom.", "The carriers' medians are weighted by the heat that each mode carries, and that of the free path needn't be the product of the other two. These medians follow whichever modes still carry the heat, so more scattering can raise them.", "Branches are counted from the lowest at each wavevector.", "The phonons' mesh has 3,375 wavevectors, and a listed mode's share of the heat is that of all its equivalent wavevectors together. The modes nearest Γ also stand for the longer waves that the mesh misses, so their shares, and those of the lowest frequencies, depend on the mesh.", "Tunnelling between branches is in the conductivity, and is left out of the shares of the heat and of the medians.", "The grains' walls are taken to scatter every phonon.", "The crystal is taken as perfectly ordered, and any mixing of its elements on one kind of site, as in a solid solution, would usually lower the conductivity, and greatly if their masses differ widely.", "Wavevectors q are in the reciprocal axes of the conventional cell.", "The values leave out spin–orbit coupling.", "The remaining notes are on the crystal's structure and ground state.", "r²SCAN puts the magnetic metals Cr, Fe and Co too low in energy beside many of their compounds, so one that has been made can seem unstable, most of all where that element is among its competing phases.", "In an intermetallic compound, boride, carbide or silicide of a transition metal, the gap in r²SCAN can be too wide as well as too narrow."], "values": {"conductivity_W_per_m_K": 15, "isotopically_pure_conductivity_W_per_m_K": 16, "conductivity_in_100_nm_grains_W_per_m_K": 9.1, "frequency_below_which_heat_is_carried_in_100_nm_grains_cm-1": {"50%": 99, "90%": 250}, "percent_of_heat_by_the_lowest_three_branches_in_100_nm_grains": 74, "lattice_thermal_diffusivity_mm2_per_s": 6.0, "isochoric_heat_capacity_MJ_per_m3_K": 2.55, "heat_carriers": {"median_free_path_nm": 54, "median_speed_km_per_s": 2.9, "median_lifetime_ps": 19, "percent_of_heat_capacity_that_carries_half_the_heat": 1.6}, "frequency_below_which_heat_is_carried_cm-1": {"50%": 83, "90%": 230}, "percent_of_heat_by_frequency_cm-1": {"0 to 50": 24, "50 to 100": 42, "100 to 150": 18, "150 to 200": 3, "200 to 250": 8, "250 to 300": 2, "over 300": 4}, "percent_of_heat_by_branch": {"1": 25, "2": 23, "3": 35, "4": 1, "5": 1, "6": 2, "7 to 12": 12}, "modes_that_carry_the_most_heat": [{"branch": 3, "at": "q = (1/15, 1/15, 1/15)", "equivalent_wavevectors": 8, "frequency_cm-1": 37, "speed_km_per_s": 5.8, "lifetime_ps": 74, "percent_of_heat": 4.8}, {"branch": 3, "at": "q = (1/5, 1/15, 1/15)", "equivalent_wavevectors": 24, "frequency_cm-1": 68, "speed_km_per_s": 5.2, "lifetime_ps": 32, "percent_of_heat": 3.6}, {"branch": 3, "at": "q = (2/15, 2/15, 0)", "equivalent_wavevectors": 12, "frequency_cm-1": 59, "speed_km_per_s": 5.4, "lifetime_ps": 46, "percent_of_heat": 3.2}, {"branch": 3, "at": "q = (2/15, 0, 0)", "equivalent_wavevectors": 6, "frequency_cm-1": 41, "speed_km_per_s": 5.6, "lifetime_ps": 71, "percent_of_heat": 3.0}, {"branch": 1, "at": "q = (1/15, 1/15, 1/15)", "equivalent_wavevectors": 8, "frequency_cm-1": 20, "speed_km_per_s": 3.2, "lifetime_ps": 120, "percent_of_heat": 2.5}, {"branch": 2, "at": "q = (1/15, 1/15, 1/15)", "equivalent_wavevectors": 8, "frequency_cm-1": 20, "speed_km_per_s": 3.2, "lifetime_ps": 120, "percent_of_heat": 2.5}, {"branch": 3, "at": "q = (4/15, 2/15, 0)", "equivalent_wavevectors": 24, "frequency_cm-1": 88, "speed_km_per_s": 4.6, "lifetime_ps": 23, "percent_of_heat": 1.8}, {"branch": 3, "at": "q = (1/5, 1/5, 1/15)", "equivalent_wavevectors": 24, "frequency_cm-1": 87, "speed_km_per_s": 4.8, "lifetime_ps": 20, "percent_of_heat": 1.8}], "heat_capacity_weighted_anharmonic_linewidth_percent_of_frequency": 0.44, "cubic_forces_at_classical_thermal_displacements_percent_of_harmonic": 10, "four_phonon_percent_of_heat_carrying_phonons_scattering": 2, "tunnelling_percent_of_conductivity": 1}, "structure": {"cell": {"a": 6.183}, "sites": [["Zr", "4a", 0, 0, 0], ["Fe", "4c", 0.25, 0.25, 0.25], ["Ir", "4d", 0.75, 0.75, 0.75], ["Al", "4b", 0.5, 0.5, 0.5]], "relaxed_in": "r²SCAN", "starting_structure": "a calculated one from the Open Quantum Materials Database"}, "ground_state": {"method": "r²SCAN", "program": "dft", "energy_above_hull_meV_per_atom": 122, "magnetic_order": "none"}, "notes_on_the_results": {"notes": ["The conductivity would be 3% higher without four-phonon scattering, and 2% lower in the relaxation-time approximation.", "Our own correction for the longest sound waves, which phono3py's mesh samples poorly, gives 8% of the conductivity.", "By the fitted force constants, the lowest optical mode at Γ is 205 cm⁻¹, with 47% of its kinetic energy on Ir, 24% on Fe and 23% on Zr; and the lowest mode of the waves that double the cell, at L, is 104 cm⁻¹, moving the atoms mostly across the wavevector, with 77% of its kinetic energy on Ir and 19% on Zr. A mode can be low because its atoms are heavy, so these shares needn't show which atom is held most loosely.", "A separate calculation of its harmonic spectrum, by frozen waves, found no imaginary mode at its own wavevectors."]}, "run_times": {"this_property": ["Drawing of randomly displaced supercells: 1 s on 4 vCPUs (AMD EPYC).", "r²SCAN single point, 84 runs: from 11 s (16 atoms, 3×3×3 k-mesh) to 34 s (32 atoms, 18 k-points) on 4 vCPUs (AMD EPYC), summing to 31 min.", "r²SCAN single point, 4 runs (32 atoms): from 12 s (24 k-points) to 16 s (36 k-points) on 16 vCPUs (AMD EPYC), summing to 57 s.", "r²SCAN DFPT permittivity and Born charges with their ground state (4 atoms, 9×9×9 k-mesh, 12×12×12 k-mesh for the density and further k-points of its own for the field's response): 42 s on 4 vCPUs (AMD EPYC).", "phono3py and FourPhonon, phonon Boltzmann transport with three-phonon scattering and randomly sampled four-phonon processes, after a fit of force constants to given forces (4 atoms, 3,375 three-phonon q-points): 1.7 min on 16 vCPUs (AMD EPYC).", "Together these used 2.8 vCPU-hours."]}}